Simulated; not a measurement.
{"series": "SiH3N(C(CH3)(NCH3))(CH3)*, on the clean faces of conductors", "what_changes": "the face", "about": "These values are gathered from the members' own records, and the series may have further members that aren't given here. A pair of members is compared in the methods that have both. The methods disagree on it if two put it in opposite orders, each by more than any stated margin, and it's otherwise too close to tell if one is within that margin. Signs are counted likewise. A percentage is null where the mean size is within the margin. Agreement between methods doesn't show that they're right.", "quantities": [{"quantity": "the energy of SiH3N(C(CH3)(NCH3))(CH3)(g) → SiH3N(C(CH3)(NCH3))(CH3)*, in eV", "methods_and_checks": ["Plane-wave PAW DFT. rev-vdW-DF2 made the structures and vibrations, from starts that learned potentials proposed, and r²SCAN+rVV10, optB88-vdW and RPBE are single points on those structures. optB88-vdW is close kin to rev-vdW-DF2, so their agreement shows little, and RPBE has no dispersion, so it binds large fragments too weakly. A star marks what is adsorbed. Each fragment is alone in its cell on a clean face, where a film that grows is crowded and rough. Energies are electronic, with no zero-point energy unless they say so. Against 9 binding energies of H, O and small molecules on Ru, Rh and Ir, derived from measurements, the mean absolute error was 0.33 eV (29% of the mean size) in rev-vdW-DF2, 0.49 (43%) in r²SCAN+rVV10, 0.33 (29%) in optB88-vdW and 0.29 (25%) in RPBE. In rev-vdW-DF2, all of them were too strong. RPBE's error is mostly that of NH₃ and two alkanes, which it binds too weakly or not at all. In rev-vdW-DF2, 7 differences between them of over 0.2 eV (0.61 on average) were 25% off, and 100% had the right sign. So rev-vdW-DF2 missed our pass mark (0.2 eV and 25%, with differences under 50% off and 85% right in sign). Trends between faces are barely tested. No measured case had a halogen, a precursor or a large ligand, or was on Mo or a compound."], "members": [{"member": "CoSi(100)", "note": "In DFT 2 of its 5 starts didn't stay whole, and the lowest of those became SiH2N(C(CH3)(NCH3))(CH3)* + H*, so this minimum may be a high and short-lived one, whose energy is no guide to how strongly the face binds it.", "rev-vdW-DF2": -2.73, "r²SCAN+rVV10": -3.07, "optB88-vdW": -2.65, "RPBE": -1.03}, {"member": "CoSi₂(110)", "note": "In DFT 1 of its 5 starts didn't stay whole, and the lowest of those became SiH2N(C(CH3)(NCH3))(CH3)* + H*, so this minimum may be a high and short-lived one, whose energy is no guide to how strongly the face binds it.", "rev-vdW-DF2": -1.03, "r²SCAN+rVV10": -1.23, "optB88-vdW": -1.09, "RPBE": 0.59}, {"member": "CoSi₂(111)", "rev-vdW-DF2": -1.1, "r²SCAN+rVV10": -1.25, "optB88-vdW": -1.17, "RPBE": 0.32}, {"member": "CsCl-type RuSi(110)", "note": "In DFT 1 of its 5 starts didn't stay whole, and the lowest of those became SiH2N(C(CH3)(NCH3))(CH3)* + H*, so this minimum may be a high and short-lived one, whose energy is no guide to how strongly the face binds it.", "rev-vdW-DF2": -2.29, "r²SCAN+rVV10": -2.5, "optB88-vdW": -2.21, "RPBE": -0.76}, {"member": "Cu(111)", "note": "In DFT 2 of its 4 starts didn't stay whole, and the lowest of those became [CH3][N]1[SiH2]2[N]([CH3])[C]12[CH3]* + H*, so this minimum may be a high and short-lived one, whose energy is no guide to how strongly the face binds it.", "rev-vdW-DF2": -0.9, "r²SCAN+rVV10": -1.48, "optB88-vdW": -0.83, "RPBE": 0.81}, {"member": "IrSi(011)", "note": "In DFT 1 of its 4 starts didn't stay whole, and the lowest of those became SiH2N(C(CH3)(NCH3))(CH3)* + H*, so this minimum may be a high and short-lived one, whose energy is no guide to how strongly the face binds it.", "rev-vdW-DF2": -1.75, "r²SCAN+rVV10": -2.03, "optB88-vdW": -1.81, "RPBE": -0.25}, {"member": "MnP-type RhSi(011)", "note": "In DFT 3 of its 5 starts didn't stay whole, and the lowest of those became SiH2N(C(CH3)(NCH3))(CH3)* + H*, so this minimum may be a high and short-lived one, whose energy is no guide to how strongly the face binds it.", "rev-vdW-DF2": -1.67, "r²SCAN+rVV10": -1.87, "optB88-vdW": -1.73, "RPBE": -0.13}, {"member": "NiSi(010)", "rev-vdW-DF2": -2.1, "r²SCAN+rVV10": -2.5, "optB88-vdW": -1.97, "RPBE": -0.5}, {"member": "NiSi(111)", "note": "In DFT 2 of its 4 starts didn't stay whole, and the lowest of those became SiH2N(C(CH3)(NCH3))(CH3)* + H*, so this minimum may be a high and short-lived one, whose energy is no guide to how strongly the face binds it.", "rev-vdW-DF2": -2.37, "r²SCAN+rVV10": -2.73, "optB88-vdW": -2.29, "RPBE": -0.43}, {"member": "NiSi₂(111)", "rev-vdW-DF2": -1.09, "r²SCAN+rVV10": -1.21, "optB88-vdW": -1.17, "RPBE": 0.34}, {"member": "Ru(10-15)", "rev-vdW-DF2": -4.7, "r²SCAN+rVV10": -5.27, "optB88-vdW": -4.36, "RPBE": -2.49}, {"member": "ScSi(010)", "rev-vdW-DF2": -2.36, "r²SCAN+rVV10": -2.49, "optB88-vdW": -2.46, "RPBE": -0.88}, {"member": "δ-Ni₂Si(100)", "note": "In DFT 1 of its 5 starts didn't stay whole, and the lowest of those became SiH2N(C(CH3)(NCH3))(CH3)* + H*, so this minimum may be a high and short-lived one, whose energy is no guide to how strongly the face binds it.", "rev-vdW-DF2": -2.82, "r²SCAN+rVV10": -3.22, "optB88-vdW": -2.73, "RPBE": -1.46}], "agreement": {"margin": 0.05, "all methods but RPBE": {"on_each_member's_sign": {"agree": 13, "disagree": 0}, "on_each_pair's_order": {"agree": 68, "disagree": 4, "too_close_to_tell": 6}}, "all methods": {"on_each_member's_sign": {"agree": 9, "disagree": 4}, "on_each_pair's_order": {"agree": 66, "disagree": 6, "too_close_to_tell": 6}}, "r²SCAN+rVV10 against rev-vdW-DF2": {"on_each_member's_sign": {"agree": 13, "disagree": 0}, "on_each_pair's_order": {"agree": 68, "disagree": 3, "too_close_to_tell": 7}, "mean_difference": -0.303, "mean_absolute_difference_as_percent_of_the_mean_size": 14.6, "mean_absolute_difference_in_changes_between_members_as_percent_of_their_mean_size": 15.9}, "optB88-vdW against rev-vdW-DF2": {"on_each_member's_sign": {"agree": 13, "disagree": 0}, "on_each_pair's_order": {"agree": 76, "disagree": 0, "too_close_to_tell": 2}, "mean_difference": 0.0338, "mean_absolute_difference_as_percent_of_the_mean_size": 4.8, "mean_absolute_difference_in_changes_between_members_as_percent_of_their_mean_size": 11.7}, "RPBE against rev-vdW-DF2": {"on_each_member's_sign": {"agree": 9, "disagree": 4}, "on_each_pair's_order": {"agree": 74, "disagree": 2, "too_close_to_tell": 2}, "mean_difference": 1.62, "mean_absolute_difference_as_percent_of_the_mean_size": 78.2, "mean_absolute_difference_in_changes_between_members_as_percent_of_their_mean_size": 22.2}}}]}